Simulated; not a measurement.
{"formula": "LaMg4Ni", "space_group": "Pmma", "property": "Bader charges", "method": {"name": "r²SCAN, with Bader's analysis of the density", "program": "our DFT code", "known_error": "In our tests on over 100 crystals, our DFT code's and VASP's mean charges of an element differed by 0.01 e in the median, and by about 0.3 e at most, in perchlorates, where our DFT code's match a calculation with all the electrons."}, "notes": ["Sites are numbered by element in the order of the structure's list, and are given only where an element's atoms differ by 0.05 e or more.", "A Bader charge is not an oxidation state: in a salt it's usually smaller, and in an alloy it also counts how the atoms share the space.", "Our own script averages the atoms' charges, and gives any maximum of the density on a bond between two like atoms of a non-metal or metalloid to those atoms.", "Electrons between the atoms, as in an electride, count as an atom's unless the density has a maximum there."], "structure": {"cell": {"a": 8.43, "b": 4.426, "c": 7.334}, "sites": [["La", "2e", 0.25, 0, 0.4182], ["Mg", "2a", 0, 0, 0], ["Mg", "2f", 0.25, 0.5, 0.0439], ["Mg", "4j", 0.0644, 0.5, 0.7072], ["Ni", "2e", 0.25, 0, 0.785]], "relaxed_in": "r²SCAN", "starting_structure": "a calculated one from the Alexandria database"}, "values": {"mean_charges_e": {"La": 1.0, "Mg": 0.74, "Ni": -3.95}, "charges_of_unlike_sites_e": {"Mg1": 1.17, "Mg2": 0.3, "Mg3": 0.74}, "mean_basin_volumes_Å3": {"La": 29.1, "Mg": 15.1, "Ni": 47.5}}, "ground_state": {"method": "r²SCAN", "program": "our DFT code", "energy_above_hull_meV_per_atom": 17, "magnetic_order": "none"}, "run_times": {"this_property": ["Our DFT code, r²SCAN single point with Bader charges (12 atoms, 320 k-points): 18 s on 16 vCPUs (AMD EPYC)."]}}